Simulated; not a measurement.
{"formula": "YAg2GeSe4", "space_group": "Cm", "property": "optical response and colour of a metal", "method": {"name": "r²SCAN", "program": "dft", "known_error": "In our tests on 21 metals, its reflectance near 633 nm missed the measured one by 4 percentage points in the median, but by 19 to 28 in copper, TiN and AuAl₂, and in an earlier test by 38 in VN."}, "notes": ["The spectrum is that of independent particles, without local fields or spin–orbit coupling. The free electrons' damping isn't calculated, but taken as 0.1 eV. The transitions between bands are smeared by 0.1 eV, and their lifetimes, which would smooth peaks and dips, are left out.", "A reflectance is a flat surface's at normal incidence, and the colour is that of its mirror reflection in daylight. They and ε are means over polarisations. The film is free-standing and has that mean ε, and the sunlight is AM1.5G. The sphere is far smaller than the wavelength, and a value for a range is a mean over photon energy. The dip is the lowest clear local minimum from 390 to 750 nm, and its place is only rough.", "r²SCAN puts the filled d bands of Ag too high, so any transitions from them begin too low, in a true metal by some tenths of an eV.", "The lowest plasmon is taken as the first energy at which ε₁ rises through zero with an ε₂ under 2, or under 5 if that zero is sharp. The strongest peak of energy loss can lie far higher. Over 8 eV ε₁ often grazes zero, so the plasmon can be many eV wide, and another zero could have counted. Its energy hasn't been tested against measurement."], "structure": {"cell": {"a": 13.053, "b": 5.534, "c": 5.646, "beta": 115.61}, "sites": [["Ag", "2a", 0, 0, 0], ["Ag", "2a", 0.2478, 0, 0.7689], ["Y", "2a", 0.4978, 0, 0.5389], ["Ge", "2a", 0.7475, 0, 0.2358], ["Se", "2a", 0.2522, 0, 0.2798], ["Se", "2a", 0.5106, 0, 0.0437], ["Se", "2a", 0.743, 0, 0.787], ["Se", "2a", 0.9854, 0, 0.4933]], "relaxed_in": "r²SCAN", "starting_structure": "a calculated one from the Alexandria database"}, "values": {"unscreened_plasma_energy_of_free_electrons_eV": 3.45, "least_unscreened_plasma_energy_over_polarisations_eV": 1.88, "polarisation_of_plasmon_and_onset": "in the direction in which the crystal conducts best", "lowest_plasmon_eV": 15.74, "interband_onset_eV": null, "reflectance_percent": {"450 nm": 36, "550 nm": 31, "633 nm": 25, "650 nm": 24}, "permittivity_at_633_nm": {"ε1": 7.9, "ε2": 2.4}, "dip_in_reflectance": {"wavelength_nm": 730, "reflectance_percent": 20}, "interband_ε2": {"0.5 eV": 16, "0.75 eV": 2.8, "1 eV": 3.3, "1.25 eV": 4.0, "1.5 eV": 3.3, "2 eV": 2.3, "3 eV": 11, "5 eV": 7.3}, "colour_CIELAB": {"L*": 62, "a*": -3, "b*": -8, "C*": 9}, "sunlight_absorbed_by_an_opaque_piece_percent": 64, "daylight_through_a_10_nm_film_percent": 59, "width_of_hyperbolic_range_eV": 0.29, "absorption_of_a_small_sphere_in_water_um2_per_um3": {"400 to 700 nm": 6.6, "700 to 1350 nm": 11}, "mean_interband_ε2_from_800_to_2500_nm": 4.6}, "ground_state": {"method": "r²SCAN", "program": "dft", "energy_above_hull_meV_per_atom": 83, "magnetic_order": "none"}, "notes_on_the_results": {"notes": ["The free electrons' plasma energy is 3.45 eV (4.5 along b, 3.4 along c and 1.9 perpendicular to the bc plane). The plasmon is given for light polarised in the direction in which the crystal conducts best. That polarisation's ε₁ first rises through zero at 1.60 eV, but with an ε₂ of 3.8 that is too damped to count as a plasmon. With such a loss a zero counts only if its width is under a fifth of its energy, and this one's width is 0.42 eV. The lowest zero that is sharp, or has little loss, is the plasmon at 15.74 eV.", "Up to 8 eV, the mean ε₂ of the transitions between bands has local peaks of 4.2 at 1.2 eV, 16 at 3.5 eV and 9.2 at 5.4 eV. For light polarised in the direction in which the crystal conducts best, the ε₂ of the transitions between bands is already over 1 at 0.3 eV, the lowest energy that is looked at, so no onset is given. A clear window, in which it stays under 1 just above the plasmon, is looked for only where the plasmon lies under 5 eV.", "Between 0.5 and 5 eV, a small sphere of it in water absorbs with its most prominent peak at 1.52 eV, where its cross-section for each volume is 13 μm² per μm³ and ε is −1.3 + 4.8i for the polarisation that absorbs most. By 5 eV that cross-section has risen further, to 48. The sphere's plasmon needs ε₁ near −3.5 and a small ε₂.", "From 0.81 eV to 1.10 eV the crystal is hyperbolic: ε₁ is negative for one polarisation and positive for another, and in both larger in size than ε₂. The loss matters least at 0.97 eV, where ε is −12 + 6.1i along b and 6.5 + 3.2i perpendicular to the bc plane. Its lower end is set by the positive ε₁, and just beyond it ε is 3.2 + 3.5i perpendicular to the bc plane. Its upper end is set by the negative ε₁, and just beyond it ε is −6.8 + 7.0i along b."]}, "run_times": {"this_property": ["r²SCAN single point with independent-particle optics (8 atoms, 320 k-points, 80-point k-mesh for the optics, 121 bands, k·p interpolation between the k-points): 2.3 min on 4 vCPUs (Intel Xeon)."]}}